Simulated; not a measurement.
{"formula": "Na2BeS2", "space_group": "Ibam", "property": "effective masses", "method": {"name": "r²SCAN without spin–orbit coupling or phonons, as the bare bands' conductivity masses, averaged over each edge's carriers at 300 K", "program": "The DFT code and BoltzTraP2 26.3.1", "known_error": "In our tests against HSE06 with spin–orbit coupling, r²SCAN's mean masses were 8% off for the electrons of 12 semiconductors and 13% off for the holes of nine, which were mostly too light."}, "notes": ["A carrier's mass is the harmonic mean over directions.", "The distance to the next band is the least at one k-point, among the states within 0.1 eV of the edge.", "Coordinates of k are in the reciprocal axes of the conventional cell.", "The remaining notes are on the crystal's structure and ground state.", "The gap in r²SCAN is typically 20 to 30% too narrow, by our tests."], "values": {"electron_mass_mₑ": 0.34, "electron_masses_by_direction_mₑ": {"along a": 0.32, "along b": 0.35, "along c": 0.36}, "electron_density_of_states_mass_mₑ": 0.34, "effective_density_of_conduction_states_at_300_K_per_cm3": 4.9e+18, "conduction_bottom_at": "Γ", "distance_to_the_next_conduction_band_eV": 0.29, "hole_mass_mₑ": 2.6, "hole_masses_by_direction_mₑ": {"along c": 1.3, "along a": 3.1, "along b": 27}, "hole_density_of_states_mass_mₑ": 5.3, "effective_density_of_valence_states_at_300_K_per_cm3": 3.1e+20, "valence_top_at": "near k = (0.56, 0, 0)", "distance_to_the_next_valence_band_eV": 0.19}, "structure": {"cell": {"a": 5.966, "b": 11.165, "c": 5.499}, "sites": [["Na", "8j", 0.1674, 0.3555, 0], ["Be", "4a", 0, 0, 0.25], ["S", "8j", 0.1927, 0.1047, 0]], "relaxed_in": "r²SCAN", "starting_structure": "a calculated one, made by putting other elements into a structure from the Materials Project or the Crystallography Open Database and relaxing it with the learned potential PET-OMat"}, "ground_state": {"method": "r²SCAN", "program": "dft", "energy_above_hull_meV_per_atom": 0, "magnetic_order": "none"}, "run_times": {"this_property": ["r²SCAN single point with band energies, 3 runs (10 atoms, 48 k-points): from 6 s (bands at 1 k-point) to 10 s (bands at 57 k-points) on 4 vCPUs (Intel Xeon), summing to 24 s.", "r²SCAN single point with band energies, 4 runs (10 atoms, 48 k-points): from 8 s (bands at 320 k-points) to 13 s (bands at 289 k-points) on 16 vCPUs (Intel Xeon), summing to 40 s.", "BoltzTraP2, band interpolation and Boltzmann transport (10 atoms, 6 bands, 625 irreducible k-points): 22 s on 4 vCPUs (Intel Xeon).", "Together these used 14 vCPU-minutes."]}}